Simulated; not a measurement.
{"formula": "Ba2Hf3O8", "space_group": "C2/m", "property": "point defect", "of": {"defect": "interstitial Hf"}, "method": {"name": "HSE06 supercell at one k-point, with the atoms held where r²SCAN left them after a search in PBEsol, and corrected for its size", "program": "VASP 6.6.1, with our DFT code for the band gap and the permittivities, and pydefect 0.10.1 for the correction"}, "notes": ["Charges from +4 to +2 were calculated, in a supercell of 65 atoms whose images lie 10.2 Å apart. There, at one mean-value k-point, away from Γ, VASP relaxed seven defect structures with PBEsol, and then, with r²SCAN, the best at each charge that the defect held. A relaxation stops, often at its first step in the second functional, once it is predicted to gain under 4 meV more in the first or 8 meV in the second, and that gain is counted. One that runs out of steps may have up to 50 meV left. The size correction (after Kumagai and Oba) uses a static permittivity of 11.3 to 19.7 by axis.", "Where Hf has a partly filled d or f shell, its levels are less sure, since its structures and spins come from semilocal functionals, and a hybrid too can misplace such a shell.", "Each charge's spin was chosen at a k-point that splits degenerate levels, and in PBEsol unless another came close there, so a higher one may be the true one. Only its likeliest places were calculated, so a lower one may have been missed. Only the nearest neighbours are listed, so longer bonds may be left out.", "The remaining notes are on the crystal's structure and ground state.", "The gap in r²SCAN is typically 20 to 30% too narrow, by our tests."], "caution": "Some of these results are doubtful; see the notes after them.", "values": {"host_band_gap_eV": 5.7, "stable_charges": null, "transition_levels": [{"charges": "+4/+3", "above_valence_band_eV": 4.01, "below_conduction_band_eV": 1.69}, {"charges": "+3/+2", "above_valence_band_eV": 5.0, "below_conduction_band_eV": 0.7}, {"charges": "+2/+1", "above_valence_band_eV": null, "below_conduction_band_eV": null}, {"charges": "+1/0", "above_valence_band_eV": null, "below_conduction_band_eV": null}]}, "structure": {"cell": {"a": 12.556, "b": 6.561, "c": 5.521, "beta": 110.33}, "sites": [["Ba", "4i", 0.2811, 0, 0.8343], ["Hf", "2a", 0, 0, 0], ["Hf", "4h", 0, 0.2616, 0.5], ["O", "4i", 0.0907, 0, 0.402], ["O", "4i", 0.3995, 0, 0.5268], ["O", "8j", 0.0947, 0.2153, 0.8855]], "relaxed_in": "r²SCAN", "starting_structure": "a calculated one from the Alexandria database"}, "ground_state": {"method": "r²SCAN", "program": "our DFT code", "energy_above_hull_meV_per_atom": 104, "magnetic_order": "none"}, "notes_on_the_results": {"notes": ["VASP then ran HSE06 on three of the defect's structures and on the perfect cell, with the atoms held. Those are the states that were stable in r²SCAN or might become so, with any other spin that lay lowest in PBEsol but that neither of the two could hold, and the hybrid hasn't tested any other charge. The valence-band top is the perfect cell's highest level, moved by r²SCAN's step from its k-point to the true top, and the gap of 5.7 eV is HSE06's by our DFT code. These values leave out spin–orbit coupling, which hardly changes the ground state's gap.", "As the Fermi level rises through the gap, the defect's charge seems to go from +4 to +3, then +2, then +1, then 0. (+4/+3) lies 4.01 eV above the valence-band top and 1.69 eV below the conduction-band bottom. (+3/+2) lies 5.00 eV above the valence-band top and 0.70 eV below the conduction-band bottom. (+2/+1) isn't settled: at a charge of +1, its electron might trap itself in so polar a crystal, and no distortion that would trap it was calculated. (+1/0) isn't settled: at a charge of +1, its electron might trap itself in so polar a crystal, and no distortion that would trap it was calculated. It isn't known whether the defect can turn negative.", "Counting from the valence-band top, the study from r²SCAN's energies, in the same gap, has (+4/+3) at 3.95 eV; (+3/+2) at 4.86 eV; (+2/+1) not settled; (+1/0) not settled. Not all of that study's levels are settled.", "At a charge of +4, it has 6 O at 2.09 Å. At a charge of +3, with one unpaired electron and 66% of the atoms' spin on one Hf, it has 6 O at 2.15 Å. At a charge of +2, it has 6 O at 2.16 Å.", "HSE06 often makes so wide a gap too narrow, by a few tenths of an eV or, in the widest, by over 2 eV, so levels may lie further from one edge or both than is given, and one just inside the true gap may be missed."], "on_the_method": {"known_error": "This sort of defect wasn't checked systematically, but donors' levels deeper than 0.1 eV were 0.3 eV from measured ones on average, and anion vacancies' 0.5 eV."}}, "run_times": {"this_property": ["Our DFT code, r²SCAN single point (13 atoms, 48 k-points): 9 s on 4 vCPUs (Intel Xeon Platinum 8375C).", "Our DFT code, HSE06 single point with band energies (13 atoms, 30 k-points, bands at 5 k-points): 1.7 min on 16 vCPUs (Intel Xeon).", "Our DFT code, r²SCAN single point with band energies (13 atoms, 100 k-points, bands at 4 k-points): 18 s on 4 vCPUs (Intel Xeon).", "Our DFT code, r²SCAN DFPT Γ-point phonons, permittivity and Born charges with their ground state (13 atoms, 48 k-points, further k-points of its own for the field's response): 4 s on one H100 GPU.", "pydefect, finite-size charge corrections, 13 runs: 2 to 3 s each on 4 vCPUs, summing to 28 s.", "Its runs, timed or not, include those on the perfect crystal, and the semilocal search for the defect's structures."]}}